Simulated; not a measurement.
{"formula": "BiN2F5", "space_group": "Immm", "property": "Seebeck coefficient against doping and temperature", "of": {"carriers": "electrons"}, "method": {"name": "Boltzmann equation at a constant relaxation time, on HSE06's bands with spin–orbit coupling, as our own script fitted them to its levels and r²SCAN's", "program": "The DFT code and BoltzTraP2 26.3.1", "known_error": "In our only tests with gaps over 1 eV in r²SCAN, on three oxides and TiCoSb, whose gaps reach 2.2 eV, it fell short of all 14 measured coefficients, typically by a third."}, "notes": ["BoltzTraP2 interpolated the bands from 351 k-points that symmetry leaves distinct, and misses further points near the edges by about 2 meV.", "Each mass is that of one parabolic band with as many electrons and the same conductivity or Seebeck coefficient.", "The values without an axis are for grains of all orientations side by side.", "While one sign of carrier conducts, the coefficient depends on how the relaxation time changes with energy, and not on its length. The second set of values has scattering in proportion to the density of states, which in doped crystals missed measurements by more, nearly always falling short, and sometimes had the wrong sign.", "The highest power factor is sought among the dopings of 10¹⁷ to 10²¹ per cm³ that give the coefficient the carriers' own sign, and leave the Fermi level within 0.5 eV of the gap.", "Doping only moves the Fermi level in the static crystal's bands, which is crude at 10²¹ per cm³. Phonon drag and polarons are left out, and whether the crystal can be so doped or so heated isn't calculated."], "caution": "Some of these results are doubtful; see the notes after them.", "structure": {"cell": {"a": 4.274, "b": 7.269, "c": 8.795}, "sites": [["Bi", "2a", 0, 0, 0], ["N", "4h", 0, 0.0752, 0.5], ["F", "2b", 0, 0.5, 0.5], ["F", "8l", 0, 0.1897, 0.1587]], "relaxed_in": "r²SCAN+rVV10", "starting_structure": "a calculated one from the Alexandria database"}, "values": {"net_doping_per_cm3": [1e+18, 1e+19, 1e+20, 1e+21], "seebeck_coefficient_microvolt_per_K": {"300 K": [-550, -353, -170, -54], "600 K": [-648, -450, -258, -102], "900 K": [-706, -508, -312, -137]}, "seebeck_coefficient_with_scattering_by_density_of_states_microvolt_per_K": {"300 K": [-493, -298, -121, -12], "600 K": [-584, -386, -195, -50], "900 K": [-642, -444, -250, -93]}, "seebeck_coefficient_by_axis_microvolt_per_K": {"a": {"300 K": [-555, -358, -175, -64], "600 K": [-661, -464, -272, -119], "900 K": [-725, -527, -332, -158]}, "b": {"300 K": [-544, -347, -163, -37], "600 K": [-629, -431, -237, -67], "900 K": [-671, -473, -276, -88]}, "c": {"300 K": [-544, -348, -163, -39], "600 K": [-631, -433, -239, -70], "900 K": [-674, -476, -279, -91]}}, "conductivity_over_relaxation_time_1e18_per_ohm_m_s": {"300 K": [0.019, 0.19, 1.8, 15], "600 K": [0.017, 0.17, 1.7, 14], "900 K": [0.015, 0.15, 1.5, 13]}, "conductivity_over_relaxation_time_by_axis_1e18_per_ohm_m_s": {"a": {"300 K": [0.03, 0.3, 3.0, 28], "600 K": [0.029, 0.29, 2.9, 28], "900 K": [0.028, 0.28, 2.8, 27]}, "b": {"300 K": [0.011, 0.11, 1.1, 7.0], "600 K": [0.0092, 0.092, 0.88, 6.0], "900 K": [0.0073, 0.072, 0.7, 5.0]}, "c": {"300 K": [0.015, 0.15, 1.4, 9.8], "600 K": [0.013, 0.13, 1.2, 8.4], "900 K": [0.01, 0.1, 0.96, 7.0]}}, "fermi_level_above_the_conduction_band_bottom_eV": {"300 K": [-0.1, -0.04, 0.04, 0.2], "600 K": [-0.26, -0.14, -0.01, 0.18], "900 K": [-0.44, -0.27, -0.08, 0.15]}, "conductivity_mass_in_electron_masses": {"300 K": [1.5, 1.5, 1.5, 1.9], "600 K": [1.7, 1.7, 1.7, 2.0], "900 K": [1.9, 1.9, 1.9, 2.2]}, "seebeck_mass_in_electron_masses": {"300 K": [1.6, 1.6, 1.6, 1.8], "600 K": [1.7, 1.7, 1.7, 1.8], "900 K": [1.7, 1.7, 1.7, 1.8]}, "highest_power_factor_over_relaxation_time_1e10_W_per_m_K2_s": {"300 K": 5.5, "600 K": 15, "900 K": 25}, "doping_at_that_power_factor_per_cm3": {"300 K": 2e+20, "600 K": 5e+20, "900 K": 8e+20}, "seebeck_coefficient_at_that_power_factor_microvolt_per_K": {"300 K": -129, "600 K": -136, "900 K": -153}, "gap_of_these_bands_eV": 4.46}, "ground_state": {"method": "r²SCAN+rVV10", "program": "dft", "energy_above_hull_meV_per_atom": 62, "magnetic_order": "none"}, "notes_on_the_results": {"notes": ["The bands are r²SCAN's, corrected by a fit to HSE06's own levels at 83 k-points. Near the edges the fit misses a point that is left out of it by about 12 meV, on average.", "The bands have a gap of 4.46 eV, against a gap of 3.15 eV in r²SCAN with spin–orbit coupling.", "Within 0.3 eV of their bottom, the conduction bands have minima at Γ (one valley). Near the valence band's top the fit misses one of HSE06's own levels by 37 meV.", "The remaining notes are on the crystal's structure and ground state.", "The crystal's relaxation began in space group P-1 with 8 atoms in the primitive cell, and ended within 0.03 Å of the higher symmetry of space group Immm.", "Spin–orbit coupling narrows the gap in r²SCAN+rVV10 little, if at all. In our tests on such compounds of Pb, Bi or Po, that gap was typically 20 to 30% narrower than HSE06's, which may itself be too wide."]}, "run_times": {"this_property": ["r²SCAN single point, 2 runs (8 atoms): 7 s (72 k-points) and 9 s (288 k-points) on 4 vCPUs (AMD EPYC).", "r²SCAN single point with band energies, 2 runs (8 atoms, 72 k-points): 6 s (bands at 33 k-points) and 12 s (bands at 107 k-points) on 4 vCPUs (AMD EPYC).", "r²SCAN+SOC single point with band energies, 5 runs (8 atoms, 72 k-points): from 7 s (bands at 15 k-points) to 20 s (bands at 144 k-points) on 16 vCPUs (Intel Xeon), summing to 68 s.", "Gaussian-process model of a hybrid's correction to the bands, 4 runs: 1 to 3 s each on 4 vCPUs (AMD EPYC), summing to 7 s.", "HSE06+SOC single point with band energies, 3 runs (8 atoms, 45 k-points, light settings): from 23 s (bands at 28 k-points) to 90 s (bands at 20 k-points) on 16 vCPUs, summing to 2.6 min.", "BoltzTraP2, band interpolation and Boltzmann transport (8 atoms, 11 bands, 351 irreducible k-points): 5 s on 4 vCPUs (AMD EPYC).", "BoltzTraP2, band interpolation and search for valleys (8 atoms, 11 bands, 351 irreducible k-points): 3 s on 4 vCPUs (AMD EPYC).", "Together these used 64 vCPU-minutes."]}}